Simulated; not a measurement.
{"formula": "VNi2Pt2", "space_group": "C2/c", "property": "relaxed structure and formation energy", "method": {"name": "r²SCAN", "program": "dft", "known_error": "On magnetic metals in our tests, it missed measured formation enthalpies by 0.08 eV per atom and volumes by 2% on average. Its competing phases and elements may have used any of our builds. Put on one zero, their energies agreed within 0.13 meV per atom in nine of ten, but about one magnetic run in fifty ended in another state."}, "notes": ["A learned potential took the relaxation's first steps, and DFT finished it. No distortion of lower symmetry was looked for, except any that an order of spins or orbitals brings, so the crystal may be unstable against one.", "The values with spin–orbit coupling rest on a further run, with no atom moved and the spins started along c. All the others leave it out.", "The hull is built from a list of measured and predicted phases of these elements, in the same method. Most of those were relaxed by a learned potential and then loosely by DFT, which in a few left the potential's cell as it was.", "In our tests the cohesive energies of 22 transition metals missed by 0.4 eV per atom on average, and a compound carries its elements' errors in proportion.", "The states at the Fermi level are averaged over about 0.1 eV.", "The formation energy is relative to bcc V, ferromagnetic fcc Ni and fcc Pt.", "Our list of phases has no other structure of this formula, so none was compared."], "caution": "Some of these results are doubtful; see the notes after them.", "values": {"formation_energy_eV_per_atom": -0.322, "energy_above_hull_meV_per_atom": 77, "cohesive_energy_eV_per_atom": 5.39, "band_gap_eV": 0.0, "states_at_fermi_level_per_eV_per_atom": 1.0, "unenhanced_sommerfeld_coefficient_mJ_per_K2_per_mol_of_atoms": 2.37, "density_g_per_cm3": 14.42, "volume_Å3_per_atom": 12.87, "magnetic_order": "ferrimagnetic", "kind_of_order_is_decided_in_this_method": false, "net_moment_μB_per_formula_unit": 0.01, "formation_energy_with_spin_orbit_eV_per_atom": -0.319, "band_gap_with_spin_orbit_eV": 0.0, "states_at_fermi_level_with_spin_orbit_per_eV_per_atom": 0.99, "dimensions_of_bonding": 3, "is_polar": false, "nearest_neighbours_Å": {"V–Ni": 2.49, "Ni–Pt": 2.55}, "neighbours": {"V": "6 Ni (2 at 2.49, 2 at 2.60 and 2 at 2.73 Å) and 6 Pt (2 at 2.58, 2 at 2.59 and 2 at 2.74 Å) [anticuboctahedron]", "Ni": "3 V (1 at 2.49, 1 at 2.60 and 1 at 2.73 Å), 3 Ni (1 at 2.52, 1 at 2.55 and 1 at 2.77 Å) and 6 Pt at 2.55 to 2.74 Å [anticuboctahedron]", "Pt": "6 Ni at 2.55 to 2.74 Å, 3 V (1 at 2.58, 1 at 2.59 and 1 at 2.74 Å) and 3 Pt (2 at 2.69 and 1 at 2.71 Å) [anticuboctahedron]"}, "shortest_distances_of_other_pairs_Å": {"V–V": 3.75}, "lowest_mixture_of_other_formulas": [{"formula": "VNiPt2", "space_group": "Pmmn", "share_of_atoms": 0.8, "formation_energy_eV_per_atom": -0.498, "structure_is_from": "Alexandria"}, {"formula": "Ni", "share_of_atoms": 0.2}], "energy_above_that_mixture_meV_per_atom": 77}, "structure": {"cell": {"a": 9.014, "b": 4.559, "c": 6.712, "beta": 111.12}, "sites": [["V", "4e", 0, 0.1835, 0.25], ["Ni", "8f", 0.0944, 0.3464, 0.9443], ["Pt", "8f", 0.1884, 0.1577, 0.6462]], "relaxed_in": "r²SCAN", "before_relaxation": {"source": "a calculated one from the Alexandria database", "space_group": "C2/c", "cell": {"a": 9.1, "b": 4.607, "c": 6.782, "beta": 111.24}, "sites": [["V", "4e", 0, 0.1817, 0.25], ["Ni", "8f", 0.0947, 0.3444, 0.9452], ["Pt", "8f", 0.1891, 0.1588, 0.6464]]}}, "notes_on_the_results": {"notes": ["The magnetic order is undecided, since the lowest states are too close to rank with confidence. DFT often gives a metal weak moments that the real one lacks, so this one's may not be real.", "The moments vanish in a run with spin–orbit coupling, so the magnetic order that is given may exist only without it."]}, "run_times": {"relaxation_and_ground_state": ["The learned potential PET-OMat, first guess at the structure, which DFT may not use (10 atoms): 7 s on 4 vCPUs (AMD EPYC).", "r²SCAN single point, 2 runs (10 atoms): 20 s (288 k-points, light settings) and 34 s (72 k-points, spin-polarised) on 4 vCPUs (Intel Xeon).", "r²SCAN single point, 15 runs: from 10 s (10 atoms, 324 k-points, spin-polarised, light settings) to 3.1 min (20 atoms, 162 k-points, spin-polarised, light settings) on 16 vCPUs, summing to 16 min.", "r²SCAN relaxation, 2 runs (10 atoms, 288 k-points, spin-polarised, 7 steps): 42 to 66 s each on 16 vCPUs.", "r²SCAN single point with band energies (10 atoms, 726 k-points, bands at 478 k-points, spin-polarised): 70 s on 16 vCPUs (Intel Xeon).", "r²SCAN single point with density of states, 2 runs (10 atoms, 192 k-points, 1,536-point k-mesh for the density of states, spin-polarised): 65 to 66 s each on 16 vCPUs (Intel Xeon).", "r²SCAN+SOC single point with density of states, 2 runs (10 atoms, 192 k-points, 1,536-point k-mesh for the density of states): 2.1 to 2.3 min each on 16 vCPUs (Intel Xeon).", "r²SCAN+SOC single point with density of states (10 atoms, 192 k-points, 1,536-point k-mesh for the density of states): 13 min on 32 vCPUs (Intel Xeon).", "Together these used 14 vCPU-hours."]}}